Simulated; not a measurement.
{"formula": "CaSc2S4", "space_group": "Pnma", "property": "surface energy and band edges", "of": {"face": "(0 0 1)", "termination": "S, with CaS at 0.64 Å beneath it as cut"}, "method": {"name": "r²SCAN on a slab, with HSE06 for the band edges that are marked so", "program": "dft", "known_error": "In our tests on ten faces, ionisation energies were on average 0.4 eV off in HSE06 and 0.8 in r²SCAN, and up to 1.1 and 1.7 too low (MgO), and seven faces' affinities 0.3 and 0.4 eV off on average, and up to 0.9 and 1.2; the surface energy is untested."}, "notes": ["The cut breaks 13.9 Ca–S (2.93 to 3.07 Å) and 4.6 Sc–S (2.55 Å) bonds per nm², for the two new faces together.", "The slab is bare and stoichiometric. A learned potential (PET-OMat) chose its cut and starting positions, from which r²SCAN relaxed it, with its middle held. A reconstruction may have been missed.", "The remaining notes are on the crystal's structure and ground state.", "The gap in r²SCAN is typically 20 to 30% too narrow, by our tests."], "structure": {"cell": {"a": 11.541, "b": 3.735, "c": 13.491}, "sites": [["Ca", "4c", 0.2399, 0.25, 0.1668], ["Sc", "4c", 0.0574, 0.25, 0.3879], ["Sc", "4c", 0.0857, 0.25, 0.9033], ["S", "4c", 0.0916, 0.25, 0.5748], ["S", "4c", 0.298, 0.25, 0.831], ["S", "4c", 0.3747, 0.25, 0.533], ["S", "4c", 0.4668, 0.25, 0.285]], "relaxed_in": "r²SCAN", "starting_structure": "a measured one from the Crystallography Open Database", "slab": {"atoms": 56, "thickness_A": 27.0, "surface_cell": {"a": 3.73, "b": 11.54, "gamma": 90.0}}}, "values": {"surface_energy_J_per_m2": 0.76, "ionisation_energy_eV": 5.95, "electron_affinity_eV": 4.3, "ionisation_energy_hse06_eV": 6.3, "electron_affinity_hse06_eV": 4.04, "gap_at_face_eV": 1.65, "tensile_surface_stress_averaged_over_directions_N_per_m": 0.6, "outer_atoms_move_out_from_slab_middle_A": {"S": 0.02}}, "ground_state": {"method": "r²SCAN", "program": "dft", "energy_above_hull_meV_per_atom": 0, "magnetic_order": "none"}, "run_times": {"this_property": ["The learned potential PET-OMat, first guess at the structure, which DFT may not use (28 atoms): 9 s on 4 vCPUs (Intel Xeon).", "The learned potential PET-OMat, screening and relaxations of candidate slabs, 3 runs (at most 128 atoms): from 42 s (1 face) to 6.9 min (13 faces) on 16 vCPUs (Intel Xeon), summing to 9.2 min.", "r²SCAN relaxation in a fixed cell, 3 runs (cell with vacuum): from 48 s (28 atoms, 10 k-points, 5 steps) to 93 s (56 atoms, 5 k-points, 4 steps) on 4 vCPUs, summing to 3.6 min.", "r²SCAN relaxation in a fixed cell, 3 runs (cell with vacuum): from 62 s (56 atoms, 10 k-points, 7 steps) to 72 s (84 atoms, 5 k-points, 6 steps) on 16 vCPUs (AMD EPYC), summing to 3.4 min.", "r²SCAN single point, 8 runs: from 20 s (28 atoms, 36 k-points) to 91 s (56 atoms, 12 k-points, cell with vacuum) on 4 vCPUs, summing to 5.9 min.", "r²SCAN single point, 4 runs (12 k-points, cell with vacuum): from 43 s (56 atoms) to 94 s (84 atoms) on 16 vCPUs (AMD EPYC), summing to 4.4 min.", "r²SCAN single point with band energies, 3 runs (12 k-points, bands at 21 k-points, cell with vacuum): from 94 s (56 atoms) to 3.0 min (84 atoms) on 16 vCPUs (AMD EPYC), summing to 6.2 min.", "r²SCAN single point with band energies, 2 runs (28 atoms, bands at 1 k-point): 21 s (24 k-points) and 24 s (12 k-points) on 4 vCPUs (AMD EPYC).", "HSE06 single point with band energies (28 atoms, 24 k-points, bands at 2 k-points): 28 s on 32 vCPUs (AMD EPYC).", "HSE06 single point, 2 runs (28 atoms, cell with vacuum): 3.6 min (4 k-points) and 5.6 min (8 k-points) on 16 vCPUs (AMD EPYC).", "Together these used 9.6 vCPU-hours.", "These runs were for 3 cuts of its faces together."]}}